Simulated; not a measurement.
{"formula": "Sr3Tl5", "space_group": "Cmcm", "property": "surface energy and work function", "of": {"face": "(0 0 1)", "terminations": ["half a plane of Tl, with 2 Sr at 0.51 Å beneath it as cut", "half a plane of Tl, with SrTl3 at 2.27 Å beneath it as cut"]}, "method": {"name": "r²SCAN on a slab", "program": "dft", "known_error": "In our r²SCAN tests, work functions were 0.2 eV too low on average and up to 0.7 (37 faces of 16 crystals), and five elements' mean surface energies within 21% of measurement; compounds' are untested."}, "notes": ["The surface stress is rough: in our test on one face of a metal, it went from 0.8 to 1.9 N/m with the mesh and the thickness.", "The cut leaves half of one plane on each side, and a face that ends in a whole plane can have very different values.", "The cut breaks 21.5 Sr–Tl (3.37 to 3.65 Å) and 4.3 Tl–Tl (3.15 to 3.55 Å) bonds per nm², for the two new faces together.", "The slab's two sides differ, so its energy and stress are their means, and any pair of numbers is in the order of the terminations.", "The slab is bare and stoichiometric. A learned potential (PET-OMat) chose its cut and starting positions, from which r²SCAN relaxed it, with its middle held. A reconstruction may have been missed, and no other thickness was tried.", "The values leave out spin–orbit coupling."], "caution": "Some of these results are doubtful; see the notes after them.", "values": {"mean_surface_energy_J_per_m2": 0.62, "work_function_eV": [2.94, 3.58], "mean_tensile_surface_stress_averaged_over_directions_N_per_m": 0.6, "outer_atoms_move_out_from_slab_middle_A": [{"Tl": -0.02}, {"Tl": -2.1}]}, "structure": {"cell": {"a": 10.666, "b": 8.729, "c": 11.117}, "sites": [["Sr", "4c", 0, 0.1108, 0.25], ["Sr", "8e", 0.2917, 0, 0], ["Tl", "4c", 0, 0.497, 0.25], ["Tl", "8f", 0, 0.1949, 0.5456], ["Tl", "8g", 0.2029, 0.7718, 0.25]], "relaxed_in": "r²SCAN", "starting_structure": "a calculated one from the Materials Project", "slab": {"atoms": 32, "thickness_A": 11.1, "surface_cell": {"a": 6.89, "b": 13.78, "gamma": 78.6}}}, "ground_state": {"method": "r²SCAN", "program": "dft", "energy_above_hull_meV_per_atom": 22, "magnetic_order": "none"}, "notes_on_the_results": {"notes": ["Relaxing forms new Tl–Tl bonds of 3.00 Å in place of severed ones.", "It moves Tl atoms by up to 3.1 Å, so the values are of a face that has rearranged, and may no longer end as it was cut.", "Another cut of this face gives 0.59 J/m², as the mean of its two sides."]}, "run_times": {"this_property": ["The learned potential PET-OMat, first guess at the structure, which DFT may not use (16 atoms): 9 s on 4 vCPUs (Intel Xeon).", "The learned potential PET-OMat, screening and relaxations of candidate slabs, 3 runs (at most 112 atoms): from 45 s (1 face) to 6.9 min (13 faces) on 16 vCPUs (AMD EPYC), summing to 9.2 min.", "r²SCAN relaxation in a fixed cell, 5 runs (cell with vacuum): from 28 s (16 atoms, 36 k-points, 5 steps) to 4.0 min (32 atoms, 18 k-points, 12 steps) on 16 vCPUs (AMD EPYC), summing to 9.2 min.", "r²SCAN single point, 9 runs: from 22 s (16 atoms, 64 k-points, cell with vacuum) to 93 s (32 atoms, 32 k-points, cell with vacuum) on 16 vCPUs (AMD EPYC), summing to 7.5 min.", "Together these used 6.9 vCPU-hours.", "These runs were for 5 cuts of its faces together."]}}